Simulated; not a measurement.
{"formula": "CrRh6Ir", "space_group": "P4/mmm", "property": "magnetocrystalline anisotropy and orbital moments", "method": {"name": "r²SCAN with spin–orbit coupling, in the projected form, by second variation, summed by tetrahedra", "program": "dft", "known_error": "On 20 ferromagnetic metals in our tests, given their measured structures and orders, it had the measured easy direction for 16 and the anisotropy constant within a factor of two for 10, but another order can reverse its sign. r²SCAN has no unique form for spins that can tilt. On 60 random magnets with small cells, in the DFT code but with smearing, older PAW data and coarser k-meshes, the spin–orbit part in its multicollinear form, which we trust less, differed from the projected form's by a median of 21%, and had the other sign for 6. In the projected form, second variation came within 10% of self-consistent runs for 56 of the 58 of those that had both."}, "notes": ["With so heavy an element, second variation can be a third off a self-consistent result.", "The anisotropy is for 0 K, and includes the dipolar energy. We haven't tested the orbital moments against measurements.", "An element's sites are numbered as they come in the structure.", "The remaining notes are on the crystal's structure and ground state.", "r²SCAN puts the magnetic metals Cr, Fe and Co too low in energy beside many of their compounds, so one that has been made can seem unstable, most of all where that element is among its competing phases.", "r²SCAN can give a metal moments that are too large, or that the real one lacks, and can choose the wrong order."], "values": {"anisotropy_constant_MJ_per_m3": 2.06, "anisotropy_energy_meV_per_magnetic_atom": 1.4, "easy_axis": "a", "hard_axis": "b", "direction_is_clear_of_the_k_point_error": true, "orbital_moments_μB": {"spins along a": {"Cr": 0.053, "Rh1": -0.001, "Rh2": 0.028}, "spins along c": {"Cr": 0.012, "Rh1": 0.013, "Rh2": 0.025}}}, "structure": {"cell": {"a": 5.369, "c": 3.808}, "sites": [["Cr", "1a", 0, 0, 0], ["Rh", "2f", 0, 0.5, 0], ["Rh", "4k", 0.2501, 0.2501, 0.5], ["Ir", "1c", 0.5, 0.5, 0]], "relaxed_in": "r²SCAN", "starting_structure": "a calculated one from the Alexandria database"}, "ground_state": {"method": "r²SCAN", "program": "dft", "energy_above_hull_meV_per_atom": 24, "magnetic_order": "antiferromagnetic"}, "notes_on_the_results": {"notes": ["In the calculated order, spins are parallel out to 3.81 Å, and opposed in half of the Cr–Cr pairs at 5.37 Å and in half at 6.58 Å. The real crystal's pattern can be another.", "Spin–orbit coupling is added to the collinear state by second variation. In r²SCAN the spin moments within atomic spheres are Cr ±2.78; Rh1 ±0.14 and 0.00; Rh2 ±0.22 μB.", "The easiest direction is a. Spins along c cost 1.41 meV per magnetic atom more, and along b, the hardest, 3.16. The barrier between the first two is K = 2.06 MJ/m³, to within about 0.08 from the k-points and how they are summed. The order has less symmetry than the crystal, and this is for the domain whose spins are reversed by the shortest step along b and kept by that along a.", "In meV per magnetic atom, the energy along c less that along a is made of +1.48 from spin–orbit coupling in second variation with smearing, −0.06 from removing the smearing and −0.01 from the dipolar fields between the atoms (without a sample's shape). Half the change in each element's spin–orbit energy is Cr −0.28, Rh +0.65, Ir +0.97. That splits what two elements cause together equally between them, and would add up to the first part if second order were exact.", "Orbital moments are means over a site's atoms, projected on orthogonalised (Löwdin) atomic orbitals, in second variation, and positive where parallel to the atom's spin.", "The dipolar part is summed over the spin density of the run without spin–orbit coupling. It leaves out each atom's field on itself, taking an atom to be all the points that lie nearest to it.", "In its projected form, r²SCAN sees the spin density only along the direction that is being tested, so a tilt of the spins away from that direction has no exchange field.", "The finest k-mesh has 5,832 points. The directions' energies are summed on it by tetrahedra, which have no smearing but converge more slowly with the k-mesh. The density, the spin and orbital moments and the elements' shares have a Gaussian smearing of 0.1 eV. The PAW data and the cutoff, of 627 eV, are the defaults of the DFT code."]}, "run_times": {"this_property": ["r²SCAN single point (16 atoms, 216 k-points, spin-polarised): 32 s on 8 vCPUs (Intel Xeon).", "NumPy and SciPy, dipolar sum over the spin density: 7 s on 8 vCPUs (Intel Xeon).", "r²SCAN single point with force-theorem magnetic anisotropy, continued from the converged state, 2 runs (16 atoms, 216 k-points, spin-polarised): 6.1 min (1,728-point k-mesh for the non-self-consistent bands) and 17 min (5,832-point k-mesh for the non-self-consistent bands) on 8 vCPUs (Intel Xeon).", "Together these used 3.2 vCPU-hours."]}}